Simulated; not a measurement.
{"step": "Al(CH3)2* + RhF6* → Al(CH3)2F* + RhF5*", "face": "Rh(111)", "about": "Part of a network of reactions for the thermal atomic layer deposition of Rh on itself. The slab was cut from the crystal at rev-vdW-DF2's lattice (a = 3.811 Å), and is 6.6 Å thick, with its lowest 50% of atoms held. In rev-vdW-DF2's tests of this slab with Cl, CO and an adatom, a finer k-mesh than the energies' moved an energy of adsorption by up to 0.01 eV (0.6%), a wider cell (where the site was the same) by 0.04 eV (2.1%), and more held layers by 0.06 eV (3.0%), where the percentages are of those energies' mean size. The clean slab has no moment in rev-vdW-DF2, but r²SCAN+rVV10 has a magnetic state that is 3 meV an atom lower, which isn't used.", "method": "Plane-wave PAW DFT in our DFT code. rev-vdW-DF2 made the structures and vibrations, from starts that learned potentials proposed, and r²SCAN+rVV10, optB88-vdW and RPBE are single points on those structures. optB88-vdW is close kin to rev-vdW-DF2, so their agreement shows little, and RPBE has no dispersion, so it binds large fragments too weakly. A star marks what is adsorbed. Each fragment is alone in its cell on a clean face, where a film that grows is crowded and rough. Energies are electronic, with no zero-point energy unless they say so. The slab is Rh100, with its lowest 50 atoms held, in a cell of 1.57 nm² by 25 Å, with a dipole correction. Its k-mesh is 2×2 shifted for structures and 3×3 for energies, which are extrapolated from a Gaussian smearing of 0.2 eV. Each energy had a search for lower electronic states. rev-vdW-DF2's also tested for a magnet, and the other methods have spin only where it found one. Wavenumbers are with the slab held still, so by the reduced mass the stretch of a bond to one of its atoms is too low, by up to about half where that atom is much the lighter. Reactants and products are each at their lowest found, and apart, from runs that aren't among those timed here. For a metal complex that any cycle doses, a whole silane, H2, O2, O3 and N2O, that is only among the forms in which it lands from the gas. Atoms count as bonded within 1.22 times the sum of their covalent radii plus 0.1 Å, and hollows of different stacking aren't told apart.", "search": "The learned potential PET-MAD began 36 scans and 80 guesses with the bonds half made, and refined the lowest, which it also tried at 24 other places. Another learned potential climbed from 32 copies of the lowest tops. DFT tried 2 of the lowest paths, and a lower one may exist. Moves between sites and conformers are taken to be faster than the step. One calculator jumped between all these structures, which is the likely cause of any warning on its trajectory's energy.", "known_errors": ["Against 15 barriers of small molecules on Ru, Rh, Ir and NiAl, derived from measurements (three are those of functionals that match molecular beams, one of them RPBE), the mean absolute error was 0.41 eV (46% of the mean size) in rev-vdW-DF2, 0.50 (55%) in r²SCAN+rVV10, 0.35 (39%) in optB88-vdW and 0.16 (18%) in RPBE. On average rev-vdW-DF2 put the 7 from the gas 0.56 eV (77%) too low, the 5 splittings on the surface 0.29 eV (31%) too low and the 3 recombinations 0.28 eV (22%) too high. In rev-vdW-DF2, 29 differences between them of over 0.2 eV (0.87 on average) were 58% off, and 86% had the right sign. So rev-vdW-DF2 missed our pass mark (0.2 eV and 25%, with differences under 50% off and 85% right in sign). RPBE met it. Trends between faces are barely tested. No measured case had a halogen, a precursor or a large ligand, or was on Mo or a silicide.", "In all 26 whole reactions that were checked against tabulated enthalpies (of metal halides, carbonyls and RuO₄), all four methods put the way from the gaseous precursor to the film too far uphill, by a mean 1.6 to 1.9 eV a molecule (47% to 57% of the mean size). Their spread doesn't show this error, and how it's shared among the steps is unknown.", "A random 162 steps were searched again on PET-MAD alone, about three times as hard and from another seed. In rev-vdW-DF2 its top was over 0.1 eV lower (about 14% of a typical barrier) in 24, and that much higher in 11. Only 10 of the lower ones were converged saddles that lead to the products, and those were at most 0.5 eV lower.", "As a test of the program alone, VASP made r²SCAN+rVV10 single points on the same structures for 1099 steps of smaller fragments without spin. Its barriers differed from our DFT code's by a mean 0.004 eV (0.6% of their mean size), and by at most 0.03."], "outcome": "The top is a saddle that was converged on DFT's forces, with a negative curvature along its mode. DFT relaxations from its two sides gave the structures before and after it. Those could stop at 0.05 eV/Å, so either may be a shelf and no true minimum. It's the highest point of a path of several stages, not all of which DFT followed.", "top_above_the_reactants_eV": {"rev-vdW-DF2": -0.04, "r²SCAN+rVV10": -0.28, "optB88-vdW": -0.09, "RPBE": 0.47, "range": "0.75 eV, 341% of their mean size (0.24 eV without RPBE)"}, "reaction_energy_eV": {"rev-vdW-DF2": -2.58, "r²SCAN+rVV10": -3.04, "optB88-vdW": -2.51, "RPBE": -1.92, "range": "1.12 eV, 45% of their mean size (0.53 eV without RPBE)", "signs": "agree"}, "rates": {"about": "By transition-state theory, at kT/h over the highest in free energy of the top and the two sides, with no tunnelling, diffusion or count of equivalent paths. Where two fragments meet, a constant is per site, and is to be multiplied by both coverages. The adsorbate's atoms vibrate harmonically on a rigid slab, with imaginary modes and those under 50 cm⁻¹ raised to that, which understates the entropy of what is loosely bound.", "°C": [200, 300, 400], "forward": {"rev-vdW-DF2_zero_point_change_to_the_top_eV": -0.04, "rev-vdW-DF2_prefactor_over_the_top_at_300_°C_per_s": "2.0e+12", "log10_rate_constant_per_s": {"rev-vdW-DF2": [13.0, 13.0, 13.0], "r²SCAN+rVV10": [13.0, 13.1, 13.1], "optB88-vdW": [13.0, 13.1, 13.1], "RPBE": [7.7, 8.5, 9.1], "range": [5.3, 4.6, 4.0], "range_without_RPBE": [0.0, 0.1, 0.1]}}, "backward": {"rev-vdW-DF2_zero_point_change_to_the_top_eV": -0.03, "rev-vdW-DF2_prefactor_over_the_top_at_300_°C_per_s": "9.4e+12", "log10_rate_constant_per_s": {"rev-vdW-DF2": [-13.9, -9.0, -5.7], "r²SCAN+rVV10": [-18.8, -13.0, -9.0], "optB88-vdW": [-13.2, -8.4, -5.0], "RPBE": [-12.2, -7.8, -4.6], "range": [6.6, 5.2, 4.4], "range_without_RPBE": [5.6, 4.6, 4.0]}}}, "in_rev-vdW-DF2": {"apart": {"Al(CH3)2*": "Al to 3 Rh; C to 1 Rh", "RhF6*": "F to 1 Rh (×3)", "Al(CH3)2F*": "Al to 3 Rh; C to 1 Rh (×2)", "RhF5*": "Rh to 2 Rh; F to 1 Rh (×4)"}, "along_the_path": {"before": {"eV_against_the_top_on_the_structures_mesh": -0.07, "parting_Rh10–F13_Å": 2.05, "forming_Al1–F13_Å": 3.82, "bonded": "Al to 3 Rh; C to 1 Rh; Rh to 1 Rh; F to 1 Rh (×2); F to 2 Rh (×2)"}, "top": {"eV_against_the_top_on_the_structures_mesh": 0.0, "parting_Rh10–F13_Å": 2.07, "forming_Al1–F13_Å": 3.08, "bonded": "Al to 3 Rh; C to 1 Rh; Rh to 1 Rh; F to 1 Rh (×2); F to 2 Rh (×2)"}, "after": {"eV_against_the_top_on_the_structures_mesh": -1.16, "parting_Rh10–F13_Å": 2.1, "forming_Al1–F13_Å": 1.78, "bonded": "Al to 3 Rh; C to 1 Rh; Rh to 1 Rh; F to 1 Rh (×2); F to 2 Rh"}}, "at_the_top": {"bonds_to_the_slab_Å": {"Al1–Rh(s)": [2.41, 2.44, 2.95], "C2–Rh(s)": [2.18], "Rh10–Rh(s)": [2.68], "F11–Rh(s)": [2.31], "F13–Rh(s)": [2.25], "F14–Rh(s)": [2.21, 2.22], "F16–Rh(s)": [2.21, 2.23]}, "own_bonds_Å": {"Al1–C2": 2.26, "Al1–C6": 1.95, "Rh10–F11": 2.03, "Rh10–F12": 1.88, "Rh10–F13": 2.07, "Rh10–F14": 2.17, "Rh10–F15": 1.88, "Rh10–F16": 2.17}, "bader_charge_e": -0.67, "bader_charges_e": {"Al1": 2.04, "C2": -0.43, "C6": -0.73, "Rh10": 1.58, "F11": -0.59, "F12": -0.48, "F13": -0.62, "F14": -0.6, "F15": -0.49, "F16": -0.59}, "work_function_eV": {"clean": 5.42, "with_it": 6.17}, "d_band_centre_of_the_bonded_atoms_when_clean_eV": -1.77, "largest_move_of_a_slab_atom_Å": 0.22, "wavenumbers_cm-1": "75i 34 53 61 71 77 89 91 110 126 139 160 166 175 179 196 205 210 222 224 230 244 261 266 355 396 399 401 409 581 596 598 637 654 677 724 1167 1191 1355 1388 1390 1399 2838 2885 2945 2978 3022 3036", "structure_Å": "Al1 0.00 0.00 2.06; C2 -1.42 1.75 2.28; H3 -0.63 2.25 2.86; H4 -2.22 2.50 2.15; H5 -1.92 0.96 2.89; C6 0.48 -0.44 3.89; H7 1.47 -0.92 3.92; H8 0.49 0.44 4.54; H9 -0.26 -1.15 4.28; Rh10 -4.90 -1.15 2.60; F11 -6.91 -1.14 2.31; F12 -4.84 -2.44 3.97; F13 -2.85 -1.15 2.31; F14 -4.95 0.81 1.66; F15 -4.77 0.19 3.92; F16 -4.97 -3.13 1.72; Rh(s) 0.46 -1.16 0.00; Rh(s) -0.94 1.29 0.20; Rh(s) 1.77 1.21 0.04; Rh(s) -4.95 -1.13 -0.08; Rh(s) -7.65 -1.11 0.12; Rh(s) -2.27 -1.13 0.13; Rh(s) -3.62 1.24 -0.04; Rh(s) -6.34 1.25 -0.01; Rh(s) -6.31 -3.46 -0.01; Rh(s) -3.61 -3.46 -0.01"}}, "notes": ["RhF6* is taken as it lands from the gas, with no full bond from its Rh to the slab. A form with one may be much lower, and may be the one in which it lands on another face.", "Whatever has over nine atoms other than H is in a wider cell than the rest. Each energy is taken against its own cell's clean slab.", "In rev-vdW-DF2, r²SCAN+rVV10, optB88-vdW the top lies below the reactants or the products, so the barrier is only the rise to the higher of those."], "notes_on_the_results": {"doubts": ["RhF6* has a moment, but r²SCAN+rVV10 would make the whole slab a magnet. So that method ran without spin, and its energy includes rev-vdW-DF2's change with spin, of -0.07 eV.", "The minimum just before the top, with the reactants side by side, lies 0.12 eV below them apart, so the barrier from there is that much higher."]}, "run_times": ["a search for a fragment's poses with the learned potential PET-MAD (109 atoms): 839 s on 16 vCPUs (AMD EPYC).", "a search for a step's saddles with the learned potential PET-MAD (116 atoms): 8,699 s on 16 vCPUs (Intel Xeon).", "rev-vdW-DF2 search for a saddle and its ends in our DFT code, with the learned potential PET-MAD choosing the steps, 2 runs (116 atoms): 4,638 to 12,421 s each on 16 vCPUs (Intel Xeon).", "rev-vdW-DF2 relaxation of a slab in our DFT code (100 atoms): 59 s on 16 vCPUs (AMD EPYC).", "rev-vdW-DF2 single point on a slab in our DFT code, with a search for lower electronic states, 2 runs (100 atoms): 37 to 712 s each on 16 vCPUs (AMD EPYC).", "r²SCAN+rVV10 single point on a slab in our DFT code, with a search for lower electronic states, 2 runs (100 to 116 atoms): 352 to 1,459 s each on 16 vCPUs (AMD EPYC, Intel Xeon).", "optB88-vdW single point on a slab in our DFT code, with a search for lower electronic states, 2 runs (100 to 116 atoms): 75 to 131 s each on 16 vCPUs (AMD EPYC).", "RPBE single point on a slab in our DFT code, with a search for lower electronic states, 2 runs (100 to 116 atoms): 57 to 103 s each on 16 vCPUs (AMD EPYC).", "searches for saddles and their ends with a learned potential, and not DFT (116 atoms): 53 s on one shared H100.", "rev-vdW-DF2 single point on a slab in our DFT code, with a search for lower electronic states (116 atoms): 307 s on 32 vCPUs (AMD EPYC).", "a run of our DFT code that needed more memory, 3 runs (116 atoms): 545 to 5,006 s each on 16 vCPUs (AMD EPYC, Intel Xeon).", "rev-vdW-DF2 force constants of an adsorbate by finite differences in our DFT code, 3 runs (116 atoms): 1,616 to 3,755 s each on 32 vCPUs (AMD EPYC, Intel Xeon)."]}